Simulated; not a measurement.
{"fragment": "SiBr2Cl", "formula": "SiBr2Cl", "covered_by": "O*, 16 in the cell, or 11.8 a nm²", "face": "Mo₃Si(110)", "about": "Part of a network of reactions for the thermal atomic layer deposition of Mo3Si on itself. The slab was cut from the crystal at rev-vdW-DF2's lattice (a = 4.891 Å), and is 6.7 Å thick, with its lowest 44% of atoms held and Si outermost. In rev-vdW-DF2 it had the lowest surface energy of 15 endings of 5 low-index faces that aren't polar, each in its smallest cell, at chemical potentials midway between those of the film's equilibria with its two neighbouring solids. In rev-vdW-DF2's tests of this slab with Cl, CO and an adatom, a finer k-mesh than the energies' moved an energy of adsorption by up to 0.008 eV (0.5%), a wider cell (where the site was the same) by 0.005 eV (0.3%), and more held layers by 0.05 eV (3.1%), where the percentages are of those energies' mean size.", "method": "Plane-wave PAW DFT in our DFT code. rev-vdW-DF2 made the structures and vibrations, from starts that learned potentials proposed, and r²SCAN+rVV10, optB88-vdW and RPBE are single points on those structures. optB88-vdW is close kin to rev-vdW-DF2, so their agreement shows little. RPBE has no dispersion, so it binds large fragments too weakly, to the slab and to each other. A star marks what is adsorbed. Energies are electronic, with no zero-point energy unless they say so. PET-MAD ran with D3 dispersion. The slab is Mo48Si24, with its lowest 32 atoms held, in a cell of 1.35 nm² by 22.5 Å, with a dipole correction. Its k-mesh is 2×2 shifted for structures and 3×3 shifted for energies, which are extrapolated from a Gaussian smearing of 0.2 eV. Each energy had a search for lower electronic states. rev-vdW-DF2's also tested for a magnet, and the other methods have spin only where it found one. In a bond or a structure the slab's atoms are marked (s) and the layer's (l), and z is from the slab's highest atom under the layer alone. Atoms count as bonded within 1.22 times the sum of their covalent radii plus 0.1 Å, and hollows of different stacking aren't told apart. Wavenumbers are with the slab held still, so by the reduced mass the stretch of a bond to one of its atoms is too low, by up to about half where that atom is much the lighter. The layer is held still too, so the stretch of a heavy atom's bond to one of its light atoms can be several times too low. The layer's copies are spectators, and whatever the equation names is added to them. Every structure has that same count, which stay whole on the slab but are arranged anew, and its energy is taken against the layer alone, as its own search arranged it, which needn't be the lowest way. What is added can squeeze the spectators into the rest of a small cell, which can cost more than on a wide face at this coverage. Only a metal atom that is added, bare or in a complex, may bond to spectators, and not if one of its ligands is their like. Any other bond to one counts as another species, and so as another step. Whether such a layer would form, or last at a process's temperature, isn't tested here.", "the_layer_alone_in_rev-vdW-DF2": {"copies_by_their_bonds": {"O to 2 Mo and 1 Si": 14, "O to 2 Si": 2}, "it_rebuilds_the_face": "It moves atoms of the slab by up to about 1.1 Å."}, "known_errors": ["Against 9 binding energies of H, O and small molecules on Ru, Rh and Ir, derived from measurements, the mean absolute error was 0.33 eV (29% of the mean size) in rev-vdW-DF2, 0.49 (43%) in r²SCAN+rVV10, 0.33 (29%) in optB88-vdW and 0.29 (25%) in RPBE. In rev-vdW-DF2, all of them were too strong. RPBE's error is mostly that of NH₃ and two alkanes, which it binds too weakly or not at all. In rev-vdW-DF2, 7 differences between them of over 0.2 eV (0.61 on average) were 25% off, and 100% had the right sign. So rev-vdW-DF2 missed our pass mark (0.2 eV and 25%, with differences under 50% off and 85% right in sign). Trends between faces are barely tested. No measured case had a halogen, a precursor or a large ligand, or was on Mo or a compound.", "That check is of clean faces. Among spectators only two values were checked, water's binding among O on Ru and CO's barrier to burning among O on Rh (with 0.44 of a layer, against the measured 0.5), and the mean absolute error was 0.18 eV (20% of the mean size) in rev-vdW-DF2, 0.33 (37%) in r²SCAN+rVV10, 0.18 (21%) in optB88-vdW and 0.27 (30%) in RPBE. These are too few for a pass.", "A lower arrangement may exist. A fragment that is no step's reactant has seldom had such a start.", "Of 161 random states and tops on covered faces, a search twice as long from another seed found one lower by over 0.1 eV for 29 (18%), by 1.12 eV at most, and only a higher one for 25. It found one for 1 of the 2 that had none.", "In 14 random cases with no spin in the narrower cells, VASP's r²SCAN+rVV10 gave the saddles' heights over their two ends within 0.008 eV of this program's on average (1.0% of their mean size), and 0.04 eV at worst."], "search": "The learned potential PET-MAD relaxed 120 starts, and then 96 changes to the lowest. Some were set aside, as it bonded to a spectator (28 starts); it broke up (8 starts); one of the slab's atoms left its site (2 starts). Another learned potential relaxed the lowest again. DFT relaxed 5 of the proposed structures.", "reaction": "HCl(g) + SiH4(g) + 2 HBr(g) → SiBr2Cl* + 3.5 H2(g)", "its_energy_eV": {"covered": {"rev-vdW-DF2": -3.24, "r²SCAN+rVV10": -3.5, "optB88-vdW": -3.45, "RPBE": -1.62, "range": "1.88 eV, 64% of their mean size (0.26 eV without RPBE)", "signs": "agree"}, "clean": {"rev-vdW-DF2": -3.98, "r²SCAN+rVV10": -3.98, "optB88-vdW": -4.05, "RPBE": -2.68}}, "rise_from_the_clean_face_eV": {"rev-vdW-DF2": 0.74, "r²SCAN+rVV10": 0.47, "optB88-vdW": 0.6, "RPBE": 1.06, "range": "0.59 eV, 82% of their mean size (0.27 eV without RPBE)", "signs": "agree"}, "in_rev-vdW-DF2": {"bonded": "Si to 1 Mo; Br to 1 Si", "bonded_on_the_clean_face": "Si to 1 Mo and 1 Si; Br to 1 Mo (×2)", "bonds_to_the_slab_Å": {"Si2–Mo(s)": [2.44], "Br4–Si(s)": [2.4]}, "own_bonds_Å": {"Cl1–Si2": 2.07, "Si2–Br3": 2.27, "Si2–Br4": 2.62}, "bader_charge_e": -0.37, "bader_charges_e": {"Cl1": -0.71, "Si2": 1.46, "Br3": -0.59, "Br4": -0.53}, "work_function_eV": {"the_layer_alone": 5.89, "with_it": 5.75}, "to_the_nearest_spectators_Å": ["Br4–O(l) 3.14", "Br4–O(l) 3.16", "Br3–O(l) 3.38"], "structure_Å": "Cl1 0.00 0.00 2.66; Si2 1.64 -0.08 1.41; Br3 3.15 -1.26 2.63; Br4 2.54 2.31 2.03; Mo(s) 1.57 -0.28 -1.02; Si(s) 3.48 2.89 -0.10; O(l) 4.00 4.44 0.25; O(l) 4.76 1.84 -0.16; O(l) 5.23 -1.58 -0.02"}, "doubts": ["Some of these results are doubtful; see the notes after them."], "notes_on_the_results": {"doubts": ["SiBr2Cl*, with the layer, moves an atom of the slab by about 1.14 Å, so it doesn't simply lie on the face as that was cut."]}, "run_times": ["a search for a fragment's layers with the learned potential PET-MAD (104 atoms): 3,660 s on 16 vCPUs (AMD EPYC).", "anneals by molecular dynamics, and relaxations with a learned potential, and not DFT (88 atoms): 90 s on one shared H100.", "relaxations with a learned potential, and not DFT, 2 runs (88 to 92 atoms): 2 s each on one shared H100.", "rev-vdW-DF2 relaxation of a slab in our DFT code, 10 runs (88 to 92 atoms): 62 to 368 s each on 16 vCPUs (AMD EPYC, Intel Xeon).", "rev-vdW-DF2 single point on a slab in our DFT code, with a search for lower electronic states, 3 runs (88 to 92 atoms): 33 to 964 s each on 16 vCPUs (AMD EPYC, Intel Xeon).", "a search for a fragment's poses with the learned potential PET-MAD (76 atoms): 447 s on 16 vCPUs (AMD EPYC).", "a search for a fragment's poses among spectators with the learned potential PET-MAD (92 atoms): 615 s on 16 vCPUs (Intel Xeon).", "r²SCAN+rVV10 single point on a slab in our DFT code, with a search for lower electronic states, 2 runs (88 to 92 atoms): 220 to 396 s each on 16 vCPUs (AMD EPYC, Intel Xeon).", "optB88-vdW single point on a slab in our DFT code, with a search for lower electronic states, 2 runs (88 to 92 atoms): 53 to 63 s each on 16 vCPUs (AMD EPYC).", "RPBE single point on a slab in our DFT code, with a search for lower electronic states, 2 runs (88 to 92 atoms): 64 to 83 s each on 16 vCPUs (AMD EPYC, Intel Xeon).", "rev-vdW-DF2 force constants of an adsorbate by finite differences in our DFT code (92 atoms): 481 s on 16 vCPUs (Intel Xeon)."]}